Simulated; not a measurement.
{"formula": "Ti3SnB", "space_group": "Pm-3m", "property": "plasma frequency and Fermi velocity", "method": {"name": "r²SCAN", "program": "The DFT code and BoltzTraP2 26.3.1", "known_error": "In our tests on 28 metals, its plasma frequencies missed the measured ones by 13% in the median and were mostly too high, most of all in the magnets Fe and FeSn, at 1.7 and 2.6 times the measured."}, "notes": ["BoltzTraP2 interpolated the bands from 110 irreducible k-points. The sums over the Fermi surface are at 300 K, without spin–orbit coupling. The plasma frequency is Drude's, unscreened. All electrons are taken to have one mean free path λ, which isn't calculated. Correlations that make electrons heavier are left out."], "values": {"plasma_frequency_eV": 2.8, "rms_fermi_velocity_1e5_m_per_s": 2.77, "resistivity_times_mean_free_path_1e-16_ohm_m2": 17.5}, "structure": {"cell": {"a": 4.304}, "sites": [["Ti", "3c", 0, 0.5, 0.5], ["Sn", "1a", 0, 0, 0], ["B", "1b", 0.5, 0.5, 0.5]], "relaxed_in": "r²SCAN", "starting_structure": "a calculated one from the Alexandria database"}, "ground_state": {"method": "r²SCAN", "program": "dft", "energy_above_hull_meV_per_atom": 60, "magnetic_order": "none"}, "notes_on_the_results": {"notes": ["On their own k-mesh, these sums have 0.62 states per eV and atom at the Fermi level."]}, "run_times": {"this_property": ["r²SCAN single point with band energies, 3 runs (5 atoms, 9×9×9 k-mesh): from 5 s (bands at 110 k-points) to 19 s (bands at 320 k-points) on 4 vCPUs (Intel Xeon), summing to 30 s.", "BoltzTraP2, band interpolation and Boltzmann transport, 2 runs (5 atoms, 6 bands): 3 s (56 irreducible k-points) and 5 s (110 irreducible k-points) on 4 vCPUs (Intel Xeon).", "Together these used 2.5 vCPU-minutes."]}}